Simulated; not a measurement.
{"reaction": "BH2Me → BH + CH4", "what": "Reductive elimination of H–Me from methylborane, in the gas", "ligands": {"Me": "methyl"}, "about": "Each species is calculated as one uncharged molecule in vacuum, in its lowest form found, whatever its form in a real solid, liquid or vapour. Molecules are chosen to fill series, and some have never been made.", "series": ["Reductive elimination of H–Me from MH2Me, in the gas", "Reductive elimination of H–X from BH2X, in the gas"], "method": {"program": "The DFT code, in Gaussian basis sets, with all electrons and scalar relativity (X2C).", "structures": "Shapes, conformers and spins were searched with the learned potential OrbMol-v2. The lowest few of each spin were then relaxed in PBE0-D3(BJ), which also gave the harmonic vibrations. That used x2c-TZVPPall on C and H, and the energies' basis on other atoms.", "energies": "Single points on those structures, each with a search for lower electronic states, in x2c-TZVPPall (quadruple zeta from K on) with added diffuse functions, and with no counterpoise correction. Open shells are unrestricted, and so is a singlet where that lowers it. Each species has the spin that is lowest in ωB97M-V, which is the main method. ωB97M(2) is a double hybrid.", "CCSD(T)": "On restricted Hartree–Fock orbitals, in x2c-TZVPPall, plus MP2's change on going to x2c-QZVPPall with added diffuse functions. Hf to Hg instead have cc-pwCVTZ-PP and cc-pwCVQZ-PP, with core potentials. The valence is correlated, with any shells just under it, and the rest is frozen. It isn't extrapolated to a complete basis.", "thermal_terms": "An ideal gas at 1 bar, of rigid rotors with PBE0-D3(BJ)'s unscaled harmonic vibrations. The entropy of modes under about 100 cm⁻¹ is damped by Grimme's formula. Only one conformer counts, so entropies and free energies of floppy molecules are rough. All the methods share these terms, and the spin–orbit shift.", "charges_and_bond_orders": "Intrinsic charges and spin populations come from the DFT code's own form of intrinsic atomic orbitals, and bond orders are Wiberg–Mayer indices in similar orbitals.", "spin_orbit_coupling": "Only degenerate radicals' first-order lowering is counted, from their PBE0 orbitals, or for a free atom from the DFT code's built-in PBE atom."}, "check_against_measurements": "This reaction counts as unchecked, as the check had too few cases like it. On 16 measured enthalpies of reductive elimination (of H2, CH4, SiH4 or a halogen, mostly from groups 13 and 14), ωB97M-V is off by a mean of 11 kJ/mol (3.7%), and passes the marks that were set beforehand.", "check_of_the_search": "Of 139 random reactions that were searched again, with 2.5 times the effort and other random starts, 0 of 263 species and 2 of 32 saddles came out over 4 kJ/mol lower. The largest fall in a barrier was 41 kJ/mol (13%). The reaction enthalpies moved by a mean of 0.1 kJ/mol (0.04%). That leaves out 1 whose repeat hadn't ended.", "doubts": ["Some of these results are doubtful; see the notes after them."], "products_less_reactants": {"enthalpy_at_298_K_kJ_per_mol": {"ωB97M-V": 352.6, "PBE0-D3(BJ)": 373.5, "r²SCAN-D4": 371.9, "ωB97M(2)": 354.9, "CCSD(T)": 331.2}, "agreement": "The 5 values agree on its sign. They span 42 kJ/mol, or 12% of ωB97M-V's.", "its_parts_kJ_per_mol": {"ωB97M-V electronic energy": 361.0, "spin–orbit shift": 0.0, "PBE0-D3(BJ) zero-point energy": -14.4, "heating to 298 K": 6.0}, "PBE0-D3(BJ)_entropy_at_298_K_J_per_mol_K": 110, "ωB97M-V_Gibbs_energy_at_1_bar_kJ_per_mol": {"298 K": 320, "500 K": 297, "700 K": 275}, "D3(BJ)_dispersion's_part_of_PBE0's_value_kJ_per_mol": 2.8}, "barrier": {"path": "One step, in the reactant's spin, in which a hydrogen moves from the centre to the ligand, which leaves. No other mechanism was searched, and one may be faster.", "search": "It's the lowest found in 16 tries with the learned potential OrbMol-v2, refined in PBE0-D3(BJ). It was followed downhill to both sides in PBE0-D3(BJ) too.", "check_against_measurements": "This reaction counts as unchecked, as the check had too few cases like it. A check on 9 measured activation energies (of β-hydride elimination from alkyls of B, Al and Ga, and of the decay of SiH4, Si2H6 and GeH4) missed its marks, as only 5 gave a saddle in PBE0. With ωB97M-V added for such saddles, 9 of the same cases give one, and ωB97M-V is off by a mean of 10 kJ/mol (6.3%), and most on Si2H6, whose saddle lies under its products. Its changes between like molecules are 83% off, and too few are clear for a verdict.", "from_the_separate_reactants_to_the_saddle_without_tunnelling": {"enthalpy_at_298_K_kJ_per_mol": {"ωB97M-V": 395.6, "PBE0-D3(BJ)": 388.8, "r²SCAN-D4": 378.1, "ωB97M(2)": 401.1, "CCSD(T)": 386.7}, "agreement": "The 5 values agree on its sign. They span 23 kJ/mol, or 6% of ωB97M-V's.", "its_parts_kJ_per_mol": {"ωB97M-V electronic energy": 406.0, "spin–orbit shift": 0.0, "PBE0-D3(BJ) zero-point energy": -10.3, "heating to 298 K": -0.1}, "PBE0-D3(BJ)_entropy_at_298_K_J_per_mol_K": 0, "ωB97M-V_Gibbs_energy_at_1_bar_kJ_per_mol": {"298 K": 396, "500 K": 396, "700 K": 395}, "D3(BJ)_dispersion's_part_of_PBE0's_value_kJ_per_mol": -0.6}, "saddle_in_PBE0-D3(BJ)": {"imaginary_wavenumber_cm⁻¹": 933, "breaking": [{"bond": "B–H", "length_Å": 1.293, "order": 0.58}, {"bond": "B–C", "length_Å": 2.043, "order": 0.69}], "forming": [{"bond": "C–H", "length_Å": 1.312, "order": 0.37}], "moving_hydrogen's_intrinsic_charge_e": 0.2, "centre's_intrinsic_charge_e": -0.21, "atoms_Å": "B 0.000 0.000 0.000; H 0.098 0.548 -1.058; H -0.171 -1.266 0.201; C -0.211 -1.761 -1.013; H 0.716 -1.722 -1.578; H -0.351 -2.748 -0.569; H -1.071 -1.485 -1.616"}}, "rates": {"method": "Transition-state theory for this one path, with no tunnelling or recrossing. It's capped where the step or its reverse would outrun the collisions of hard spheres 5 Å across. It's the forward rate alone, in the high-pressure limit, so a small molecule at a reactor's pressure can be far slower, and a surface far faster. The rates aren't checked against measurements, and an error of 10 kJ/mol changes one 8-fold at 300 °C. The methods share their entropies, whose error can be tenfold too, and isn't in the spread.", "200 °C": {"log10_of_the_rate_per_s": {"ωB97M-V": -30.7, "PBE0-D3(BJ)": -29.9, "r²SCAN-D4": -28.7, "ωB97M(2)": -31.3, "CCSD(T)": -29.7}, "spread_across_methods_in_powers_of_ten": 2.5, "in_ωB97M-V": {"set_by": "the saddle", "ΔH_kJ_per_mol": 396, "log10_of_the_prefactor_of_exp(−ΔH/RT)_per_s": 13.0}}, "300 °C": {"log10_of_the_rate_per_s": {"ωB97M-V": -23.0, "PBE0-D3(BJ)": -22.3, "r²SCAN-D4": -21.4, "ωB97M(2)": -23.5, "CCSD(T)": -22.2}, "spread_across_methods_in_powers_of_ten": 2.1, "in_ωB97M-V": {"set_by": "the saddle", "ΔH_kJ_per_mol": 396, "log10_of_the_prefactor_of_exp(−ΔH/RT)_per_s": 13.1}}, "400 °C": {"log10_of_the_rate_per_s": {"ωB97M-V": -17.5, "PBE0-D3(BJ)": -17.0, "r²SCAN-D4": -16.2, "ωB97M(2)": -18.0, "CCSD(T)": -16.8}, "spread_across_methods_in_powers_of_ten": 1.8, "in_ωB97M-V": {"set_by": "the saddle", "ΔH_kJ_per_mol": 395, "log10_of_the_prefactor_of_exp(−ΔH/RT)_per_s": 13.1}}}, "species": [{"species": "BH2Me", "name": "methylborane", "formula": "CH5B", "spin": "singlet", "starts_relaxed": {"by the learned potential": 24, "by DFT, until clearly higher": 3}, "in_PBE0-D3(BJ)": {"bonds_to_the_centre": [{"ligand": "H", "count": 2, "distances_Å": {"B–H": 1.198}, "bond_order": 0.98, "relaxed_force_constant_N_per_m": 368, "ligand's_intrinsic_charge_e": 0.01}, {"ligand": "Me", "count": 1, "distances_Å": {"B–C": 1.548}, "bond_order": 1.09, "relaxed_force_constant_N_per_m": 391, "ligand's_intrinsic_charge_e": -0.11}], "angles_degrees": {"C–B–H": [121], "H–B–H": [118]}, "centre's_charge_e": {"intrinsic": 0.08, "Bader": 1.94}, "dipole_moment_D": 0.7, "highest_filled_level_eV": -8.99, "orbital_gap_eV": 7.75, "zero_point_energy_kJ_per_mol": 145.9, "entropy_at_298_K_J_per_mol_K": 247, "strongest_harmonic_infrared_bands_[cm⁻¹,km/mol]": [[1060, 19], [1080, 58], [1317, 77], [2568, 110], [2642, 150]], "atoms_Å": "B 0.000 0.000 0.000; H -0.624 1.017 -0.105; H 0.833 -0.065 0.858; C -0.322 -1.224 -0.891; H 0.494 -1.937 -1.015; H -1.101 -1.757 -0.319; H -0.774 -0.989 -1.856"}}, {"species": "BH", "name": "boron monohydride", "formula": "HB", "spin": "singlet", "spins_tried": ["singlet", "triplet"], "starts_relaxed": {"by the learned potential": 18, "by DFT, until clearly higher": 2}, "in_PBE0-D3(BJ)": {"bonds_to_the_centre": [{"ligand": "H", "count": 1, "distances_Å": {"B–H": 1.234}, "bond_order": 1.0, "relaxed_force_constant_N_per_m": 301, "ligand's_intrinsic_charge_e": 0.01}], "centre's_charge_e": {"intrinsic": -0.01, "Bader": 0.68}, "dipole_moment_D": 1.41, "highest_filled_level_eV": -6.81, "orbital_gap_eV": 4.51, "zero_point_energy_kJ_per_mol": 14.1, "entropy_at_298_K_J_per_mol_K": 172, "strongest_harmonic_infrared_bands_[cm⁻¹,km/mol]": [[2352, 261]], "atoms_Å": "B 0.000 0.000 0.000; H -0.679 0.553 0.870"}}, {"species": "CH4", "name": "methane", "formula": "CH4", "smiles": "C", "spin": "singlet"}], "notes_on_the_results": {"doubts": ["The DFT code warned of BH in r²SCAN-D4 (unstable start), so that method's value is less sure."]}, "run_times": ["search over shapes, conformers and spins, with the learned potential OrbMol-v2, 3 runs (2 to 7 atoms): 12 to 17 s each on 4 vCPUs (AMD EPYC).", "PBE0-D3(BJ) relaxations and vibrations, in the DFT code, 3 runs (2 to 7 atoms): 7 to 19 s each on 4 vCPUs (AMD EPYC).", "single points in four functionals, with PBE0's charges and bond orders, in the DFT code, 4 runs (2 to 7 atoms): 14 to 39 s each on 4 vCPUs (AMD EPYC).", "CCSD(T) in a triple-zeta basis, and MP2 in a quadruple-zeta one, in the DFT code, 4 runs (2 to 7 atoms): 5 to 14 s each on 4 vCPUs (AMD EPYC).", "search for the saddle point, with the learned potential OrbMol-v2 (7 atoms): 55 s on 4 vCPUs (AMD EPYC).", "PBE0-D3(BJ) saddle search and vibrations, in the DFT code (7 atoms): 92 s on 4 vCPUs (AMD EPYC)."]}